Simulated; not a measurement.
{"formula": "Ti3CoAl3Si2", "space_group": "P-62m", "property": "orbital make-up of the electronic states", "method": {"name": "r²SCAN, with Löwdin's projections of the states", "program": "our DFT code", "known_error": "In our tests on 61 crystals, our DFT code and VASP agreed within 0.05 eV on a centre and 1 point on a share nine times in ten, but another choice of orbitals often changes a share by 10 to 60% of itself, and typically moves a centre by 0.1 eV, or by 0.3 for an early metal's d and 0.7 for a metal's p."}, "notes": ["Our DFT code projects the states on free atoms' orbitals, made orthogonal by Löwdin's method, and our own script averages over energy, so counts and shares are approximate.", "A shell's centre is the mean energy of the middle 80% of its filled states, over all its element's atoms, and its marks are the means around their 10% and 90% points. Its count includes its share of the bonds, so a formally empty shell has one too.", "Energies are from the Fermi level, and states are counted down to −12 eV, or −17 for Ti 3d, Al 3p and Si 3p. A shell may have gaps between its marks, so its centre is a mean and needn't be a level. Weight in a distant band can pull a mark far out, and the centre too.", "Densities of states are of both spins, and are converged to about 5%, except beside narrow peaks and in dips. Those at the Fermi level are averaged over about 0.1 eV, so beside a steep edge they take in its tail.", "The rest of the states lies in shells that aren't named, such as most elements' outer s, or in no orbital, as between the atoms. Most metals' empty p shells aren't projected on, so their neighbours' counts and shares take in part of that weight.", "The remaining notes are on the crystal's structure and ground state.", "r²SCAN puts the magnetic metals Cr, Fe and Co too low in energy beside many of their compounds, so one that has been made can seem unstable, most of all where that element is among its competing phases.", "r²SCAN can give a metal moments that are too large, or that the real one lacks, and can choose the wrong order."], "structure": {"cell": {"a": 6.426, "c": 3.662}, "sites": [["Ti", "3f", 0.4032, 0, 0], ["Co", "1a", 0, 0, 0], ["Al", "3g", 0.7572, 0, 0.5], ["Si", "2d", "1/3", "2/3", 0.5]], "relaxed_in": "r²SCAN", "starting_structure": "a calculated one from the Alexandria database"}, "values": {"filled_shells": {"Ti 3d": {"electrons_per_atom": 3.0, "centre_eV": -1.92, "lower_mark_eV": -5.2, "upper_mark_eV": -0.2}, "Co 3d": {"electrons_per_atom": 8.0, "centre_eV": -2.07, "lower_mark_eV": -3.5, "upper_mark_eV": -1.0}, "Al 3p": {"electrons_per_atom": 2.4, "centre_eV": -4.16, "lower_mark_eV": -8.9, "upper_mark_eV": -1.1}, "Si 3p": {"electrons_per_atom": 3.1, "centre_eV": -3.75, "lower_mark_eV": -6.8, "upper_mark_eV": -1.6}}, "states_at_the_fermi_level_per_eV_per_atom": 0.52, "mean_states_per_eV_per_atom_in_ranges_from_the_fermi_level": {"−1.5 to 0 eV": 0.6, "−0.3 to 0 eV": 0.69, "0 to 0.3 eV": 0.52, "0 to 1.5 eV": 0.64}, "shares_at_the_fermi_level_percent": {"Ti 3d": 70, "Co 3d": 12, "Al 3p": 8, "Si 3p": 3, "the rest": 7}, "states_at_the_fermi_level_per_eV_per_atom_of_its_element": {"Ti 3d": 1.1, "Co 3d": 0.54, "Al 3p": 0.13, "Si 3p": 0.068}}, "ground_state": {"method": "r²SCAN", "program": "our DFT code", "energy_above_hull_meV_per_atom": 79, "magnetic_order": "ferromagnetic"}, "notes_on_the_results": {"notes": ["Within 1.5 eV of the Fermi level the density of states, per eV and atom and averaged over about 0.1 eV, is highest (1.08) at −1.40 eV. Within 1.5 eV of the Fermi level it is lowest (0.32) at −0.75 eV."]}, "run_times": {"this_property": ["Our DFT code, r²SCAN single point with density of states (9 atoms, 490 k-points, 2,592-point k-mesh for the density of states, spin-polarised): 32 s on 16 vCPUs (AMD EPYC)."]}}